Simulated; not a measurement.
{"step": "RuH(PF3)3* → RuH(PF3)2* + PF3*", "face": "CsCl-type RuSi(110)", "about": "Part of a network of reactions for the thermal atomic layer deposition of RuSi on itself. The slab was cut from the crystal at rev-vdW-DF2's lattice (a = 2.931 Å), and is 6.3 Å thick, with its lowest 50% of atoms held and Ru and Si outermost. In rev-vdW-DF2 it had the lowest surface energy of 8 endings of 5 low-index faces that aren't polar, each in its smallest cell, at chemical potentials midway between those of the film's equilibria with its two neighbouring solids. In rev-vdW-DF2's tests of this slab with Cl, CO and an adatom, a finer k-mesh than the energies' moved an energy of adsorption by up to 0.03 eV (1.5%), a wider cell (where the site was the same) by 0.02 eV (1.1%), and more held layers by 0.04 eV (2.2%), where the percentages are of those energies' mean size. The film is taken to be this form of the crystal, though it may grow in another, or be amorphous.", "method": "Plane-wave PAW DFT in our DFT code. rev-vdW-DF2 made the structures and vibrations, from starts that learned potentials proposed, and r²SCAN+rVV10, optB88-vdW and RPBE are single points on those structures. optB88-vdW is close kin to rev-vdW-DF2, so their agreement shows little, and RPBE has no dispersion, so it binds large fragments too weakly. A star marks what is adsorbed. Each fragment is alone in its cell on a clean face, where a film that grows is crowded and rough. Energies are electronic, with no zero-point energy unless they say so. The slab is Ru56Si56, with its lowest 56 atoms held, in a cell of 1.70 nm² by 25 Å, with a dipole correction. Its k-mesh is 2×2 shifted for structures and 3×3 for energies, which are extrapolated from a Gaussian smearing of 0.2 eV. Each energy had a search for lower electronic states. rev-vdW-DF2's also tested for a magnet, and the other methods have spin only where it found one. Wavenumbers are with the slab held still, so by the reduced mass the stretch of a bond to one of its atoms is too low, by up to about half where that atom is much the lighter. Reactants and products are each at their lowest found, and apart, from runs that aren't among those timed here. Atoms count as bonded within 1.22 times the sum of their covalent radii plus 0.1 Å, and hollows of different stacking aren't told apart.", "search": "The learned potential PET-MAD began 18 scans and 40 guesses with the bonds half made, and refined the lowest, which it also tried at 24 other places. Another learned potential climbed from 32 copies of the lowest tops. DFT tried 3 of the lowest paths, and a lower one may exist. Moves between sites and conformers are taken to be faster than the step. One calculator jumped between all these structures, which is the likely cause of any warning on its trajectory's energy.", "known_errors": ["Against 15 barriers of small molecules on Ru, Rh, Ir and NiAl, derived from measurements (three are those of functionals that match molecular beams, one of them RPBE), the mean absolute error was 0.41 eV (46% of the mean size) in rev-vdW-DF2, 0.50 (55%) in r²SCAN+rVV10, 0.35 (39%) in optB88-vdW and 0.16 (18%) in RPBE. On average rev-vdW-DF2 put the 7 from the gas 0.56 eV (77%) too low, the 5 splittings on the surface 0.29 eV (31%) too low and the 3 recombinations 0.28 eV (22%) too high. In rev-vdW-DF2, 29 differences between them of over 0.2 eV (0.87 on average) were 58% off, and 86% had the right sign. So rev-vdW-DF2 missed our pass mark (0.2 eV and 25%, with differences under 50% off and 85% right in sign). RPBE met it. Trends between faces are barely tested. No measured case had a halogen, a precursor or a large ligand, or was on Mo or a silicide.", "In all 26 whole reactions that were checked against tabulated enthalpies (of metal halides, carbonyls and RuO₄), all four methods put the way from the gaseous precursor to the film too far uphill, by a mean 1.6 to 1.9 eV a molecule (47% to 57% of the mean size). Their spread doesn't show this error, and how it's shared among the steps is unknown.", "A random 162 steps were searched again on PET-MAD alone, about three times as hard and from another seed. In rev-vdW-DF2 its top was over 0.1 eV lower (about 14% of a typical barrier) in 24, and that much higher in 11. Only 10 of the lower ones were converged saddles that lead to the products, and those were at most 0.5 eV lower.", "As a test of the program alone, VASP made r²SCAN+rVV10 single points on the same structures for 1099 steps of smaller fragments without spin. Its barriers differed from our DFT code's by a mean 0.004 eV (0.6% of their mean size), and by at most 0.03."], "outcome": "The top is a saddle that was converged on DFT's forces, with a negative curvature along its mode. DFT relaxations from its two sides gave the structures before and after it. Those could stop at 0.05 eV/Å, so either may be a shelf and no true minimum.", "top_above_the_reactants_eV": {"rev-vdW-DF2": 0.85, "r²SCAN+rVV10": 0.99, "optB88-vdW": 0.82, "RPBE": 0.93, "range": "0.17 eV, 19% of their mean size (0.17 eV without RPBE)"}, "reaction_energy_eV": {"rev-vdW-DF2": -0.08, "r²SCAN+rVV10": -0.06, "optB88-vdW": -0.04, "RPBE": -0.16, "range": "0.12 eV, of values near zero (0.04 eV without RPBE)", "signs": "agree"}, "rates": {"about": "By transition-state theory, at kT/h over the highest in free energy of the top and the two sides, with no tunnelling, diffusion or count of equivalent paths. Where two fragments meet, a constant is per site, and is to be multiplied by both coverages. The adsorbate's atoms vibrate harmonically on a rigid slab, with imaginary modes and those under 50 cm⁻¹ raised to that, which understates the entropy of what is loosely bound.", "°C": [200, 300, 400], "forward": {"rev-vdW-DF2_zero_point_change_to_the_top_eV": -0.01, "rev-vdW-DF2_prefactor_over_the_top_at_300_°C_per_s": "2.5e+12", "log10_rate_constant_per_s": {"rev-vdW-DF2": [3.4, 5.0, 6.1], "r²SCAN+rVV10": [1.9, 3.7, 5.0], "optB88-vdW": [3.7, 5.3, 6.3], "RPBE": [2.6, 4.3, 5.5], "range": [1.8, 1.6, 1.3], "range_without_RPBE": [1.8, 1.6, 1.3]}}, "backward": {"rev-vdW-DF2_zero_point_change_to_the_top_eV": 0.0, "rev-vdW-DF2_prefactor_over_the_top_at_300_°C_per_s": "1.1e+12", "log10_rate_constant_per_s": {"rev-vdW-DF2": [2.2, 3.9, 5.1], "r²SCAN+rVV10": [0.8, 2.8, 4.1], "optB88-vdW": [2.9, 4.5, 5.6], "RPBE": [0.4, 2.5, 3.9], "range": [2.5, 2.0, 1.7], "range_without_RPBE": [2.1, 1.7, 1.5]}}}, "in_rev-vdW-DF2": {"apart": {"RuH(PF3)3*": "Ru to 2 Ru and 2 Si; H to 1 Ru", "RuH(PF3)2*": "Ru to 2 Ru and 2 Si; H to 1 Ru", "PF3*": "P to 1 Ru"}, "along_the_path": {"before": {"eV_against_the_top_on_the_structures_mesh": -0.86, "parting_Ru1–P3_Å": 2.23, "bonded": "Ru to 2 Ru and 2 Si; H to 1 Ru"}, "top": {"eV_against_the_top_on_the_structures_mesh": 0.0, "parting_Ru1–P3_Å": 2.47, "bonded": "Ru to 1 Ru and 2 Si; P to 1 Ru; H to 1 Ru"}, "after": {"eV_against_the_top_on_the_structures_mesh": -0.92, "parting_Ru1–P3_Å": 3.85, "bonded": "Ru to 2 Ru and 2 Si; P to 1 Ru; H to 1 Ru"}}, "at_the_top": {"bonds_to_the_slab_Å": {"Ru1–Si(s)": [2.39, 2.77], "Ru1–Ru(s)": [2.82], "P3–Ru(s)": [2.54], "H14–Ru(s)": [1.75]}, "own_bonds_Å": {"Ru1–P3": 2.47, "F2–P3": 1.61, "P3–F4": 1.59, "P3–F5": 1.63, "Ru1–P7": 2.22, "F6–P7": 1.58, "P7–F8": 1.57, "P7–F9": 1.59, "Ru1–P11": 2.21, "F10–P11": 1.58, "P11–F12": 1.58, "P11–F13": 1.57, "Ru1–H14": 1.8}, "bader_charge_e": -0.49, "bader_charges_e": {"Ru1": -0.1, "F2": -0.79, "P3": 2.19, "F4": -0.8, "F5": -0.8, "F6": -0.81, "P7": 2.37, "F8": -0.79, "F9": -0.81, "F10": -0.8, "P11": 2.4, "F12": -0.79, "F13": -0.78}, "work_function_eV": {"clean": 5.13, "with_it": 5.5}, "d_band_centre_of_the_bonded_atoms_when_clean_eV": -1.32, "largest_move_of_a_slab_atom_Å": 0.25, "wavenumbers_cm-1": "56i 23 29 34 39 46 55 71 73 86 95 131 167 178 188 201 208 214 241 276 300 319 346 353 365 377 382 483 484 498 646 658 727 786 792 804 817 819 834 860 1185 1370", "structure_Å": "Ru1 0.00 0.00 1.95; F2 -2.19 -0.53 3.98; P3 -2.38 0.22 2.57; F4 -2.52 1.72 3.10; F5 -3.97 -0.11 2.68; F6 1.74 -2.57 3.09; P7 0.33 -1.86 3.11; F8 0.19 -1.80 4.68; F9 -0.57 -3.15 2.87; F10 1.49 2.62 3.24; P11 0.99 1.16 3.56; F12 2.33 0.60 4.19; F13 0.23 1.47 4.90; H14 -0.39 1.71 1.58; Si(s) 1.96 0.76 0.16; Si(s) -0.23 -1.04 -0.19; Ru(s) -0.31 1.84 -0.17; Ru(s) -2.53 -0.03 0.05"}}, "notes": ["Whatever has over nine atoms other than H is in a wider cell than the rest. Each energy is taken against its own cell's clean slab."], "run_times": ["a search for a fragment's poses with the learned potential PET-MAD (126 atoms): 1,640 s on 16 vCPUs (Intel Xeon).", "a search for a step's saddles with the learned potential PET-MAD (126 atoms): 1,202 s on 16 vCPUs (AMD EPYC).", "rev-vdW-DF2 search for a saddle and its ends in our DFT code, with the learned potential PET-MAD choosing the steps, 2 runs (126 atoms): 3,428 to 4,113 s each on 16 vCPUs (Intel Xeon).", "rev-vdW-DF2 relaxation of a slab in our DFT code (112 atoms): 51 s on 16 vCPUs (AMD EPYC).", "rev-vdW-DF2 single point on a slab in our DFT code, with a search for lower electronic states, 3 runs (112 to 126 atoms): 32 to 483 s each on 16 vCPUs (AMD EPYC).", "r²SCAN+rVV10 single point on a slab in our DFT code, with a search for lower electronic states, 2 runs (112 to 126 atoms): 232 to 496 s each on 16 vCPUs (AMD EPYC, Intel Xeon).", "optB88-vdW single point on a slab in our DFT code, with a search for lower electronic states, 2 runs (112 to 126 atoms): 64 to 88 s each on 16 vCPUs (AMD EPYC).", "RPBE single point on a slab in our DFT code, with a search for lower electronic states, 2 runs (112 to 126 atoms): 51 to 60 s each on 16 vCPUs (AMD EPYC).", "searches for saddles and their ends with a learned potential, and not DFT (126 atoms): 27 s on one shared H100.", "rev-vdW-DF2 force constants of an adsorbate by finite differences in our DFT code, 3 runs (126 atoms): 743 to 1,855 s each on 16 vCPUs (AMD EPYC, Intel Xeon)."]}